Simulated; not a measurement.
{"formula": "Ca2GaNbO6", "space_group": "C2/m", "property": "Seebeck coefficient against doping and temperature", "of": {"carriers": "electrons"}, "method": {"name": "Boltzmann equation at a constant relaxation time, on HSE06's bands with spin–orbit coupling, as our own script fitted them to its levels and r²SCAN's", "program": "The DFT code and BoltzTraP2 26.3.1", "known_error": "In our only tests with gaps over 1 eV in r²SCAN, on three oxides and TiCoSb, whose gaps reach 2.2 eV, it fell short of all 14 measured coefficients, typically by a third."}, "notes": ["BoltzTraP2 interpolated the bands from 248 k-points that symmetry leaves distinct, and misses further points near the edges by about 1 meV.", "Each mass is that of one parabolic band with as many electrons and the same conductivity or Seebeck coefficient.", "The values without an axis are for grains of all orientations side by side. In so low a symmetry the axes are the conductivity's principal ones, which are found anew at each doping and temperature.", "While one sign of carrier conducts, the coefficient depends on how the relaxation time changes with energy, and not on its length. The second set of values has scattering in proportion to the density of states, which in doped crystals missed measurements by more, nearly always falling short, and sometimes had the wrong sign.", "Doping only moves the Fermi level in the static crystal's bands, which is crude at 10²¹ per cm³. Phonon drag and polarons are left out, and whether the crystal can be so doped or so heated isn't calculated.", "The remaining notes are on the crystal's structure and ground state.", "In a wide-gap oxide of Ti, V, Nb, Ta, Mo or W, the gap in r²SCAN is typically 0 to 15% below the measured edge of absorption, by our tests."], "caution": "Some of these results are doubtful; see the notes after them.", "values": {"net_doping_per_cm3": [1e+18, 1e+19, 1e+20, 1e+21], "seebeck_coefficient_microvolt_per_K": {"300 K": [-544, -351, -189, -83], "600 K": [-702, -505, -314, -156], "900 K": [-785, -587, -391, -209]}, "seebeck_coefficient_with_scattering_by_density_of_states_microvolt_per_K": {"300 K": [-431, -236, -71, -4], "600 K": [-569, -372, -183, -40], "900 K": [-660, -462, -267, -92]}, "seebeck_coefficient_by_axis_microvolt_per_K": {"best conducting": {"300 K": [-530, -381, -220, -102], "600 K": [-732, -534, -341, -171], "900 K": [-800, -602, -405, -217]}, "second": {"300 K": [-574, -337, -176, -73], "600 K": [-691, -494, -304, -153], "900 K": [-781, -583, -387, -209]}, "third": {"300 K": [-522, -328, -159, -37], "600 K": [-653, -455, -264, -110], "900 K": [-743, -545, -350, -176]}}, "conductivity_over_relaxation_time_1e18_per_ohm_m_s": {"300 K": [0.024, 0.23, 2.1, 14], "600 K": [0.014, 0.14, 1.4, 11], "900 K": [0.0092, 0.092, 0.9, 7.8]}, "conductivity_over_relaxation_time_by_axis_1e18_per_ohm_m_s": {"best conducting": {"300 K": [0.026, 0.26, 2.5, 22], "600 K": [0.021, 0.21, 2.0, 18], "900 K": [0.015, 0.15, 1.4, 13]}, "second": {"300 K": [0.026, 0.25, 2.2, 12], "600 K": [0.014, 0.14, 1.3, 9.6], "900 K": [0.0087, 0.087, 0.85, 7.1]}, "third": {"300 K": [0.019, 0.19, 1.6, 6.4], "600 K": [0.0088, 0.087, 0.8, 4.6], "900 K": [0.0045, 0.045, 0.43, 3.2]}}, "fermi_level_above_the_conduction_band_bottom_eV": {"300 K": [-0.09, -0.03, 0.04, 0.15], "600 K": [-0.27, -0.15, -0.03, 0.11], "900 K": [-0.5, -0.32, -0.14, 0.05]}, "conductivity_mass_in_electron_masses": {"300 K": [1.2, 1.2, 1.4, 2.1], "600 K": [1.9, 2.0, 2.0, 2.7], "900 K": [3.0, 3.1, 3.1, 3.6]}, "seebeck_mass_in_electron_masses": {"300 K": [1.5, 1.5, 1.9, 2.9], "600 K": [2.5, 2.5, 2.7, 3.2], "900 K": [3.2, 3.2, 3.2, 3.5]}, "highest_power_factor_over_relaxation_time_1e10_W_per_m_K2_s": {"300 K": 9.8, "600 K": 26, "900 K": 34}, "doping_at_that_power_factor_per_cm3": {"300 K": 5e+20, "600 K": 1e+21, "900 K": 1e+21}, "seebeck_coefficient_at_that_power_factor_microvolt_per_K": {"300 K": -108, "600 K": -156, "900 K": -209}, "gap_of_these_bands_eV": 5.06}, "structure": {"cell": {"a": 9.423, "b": 5.478, "c": 5.475, "beta": 125.27}, "sites": [["Ca", "4i", 0.2511, 0, 0.7659], ["Ga", "2a", 0, 0, 0], ["Nb", "2d", 0, 0.5, 0.5], ["O", "4i", 0.2507, 0, 0.3411], ["O", "8j", 0.0492, 0.2491, 0.7998]], "relaxed_in": "r²SCAN", "starting_structure": "a calculated one from the Alexandria database"}, "ground_state": {"method": "r²SCAN", "program": "dft", "energy_above_hull_meV_per_atom": 18, "magnetic_order": "none"}, "notes_on_the_results": {"notes": ["The bands are r²SCAN's, corrected by a fit to HSE06's own levels at 53 k-points. Near the edges the fit misses a point that is left out of it by about 3 meV, on average.", "The bands have a gap of 5.06 eV, against a gap of 4.00 eV in r²SCAN with spin–orbit coupling.", "Within 0.3 eV of their bottom, the conduction bands have minima at the zone-boundary point k = (1, 0, 0) (one valley), at Γ (one valley, 0.06 eV higher), at the zone-boundary point k = (1, 0, 0) (one valley, 0.23 eV higher) and at a point near k = (0.01, 0.35, −0.5) (2 valleys, 0.26 eV higher). Here k is in the reciprocal axes of the conventional cell. Valleys with a barrier of under 15 meV between them count as one.", "The highest power factor is sought among the dopings of 10¹⁷ to 10²¹ per cm³ that give the coefficient the carriers' own sign, and leave the Fermi level within 0.5 eV of the gap. At 600 and 900 K it is still rising at one of those limits."]}, "run_times": {"this_property": ["r²SCAN+SOC single point with band energies, 4 runs (10 atoms, 72 k-points): from 7 s (bands at 17 k-points) to 21 s (bands at 90 k-points) on 16 vCPUs, summing to 67 s.", "Gaussian-process model of a hybrid's correction to the bands, 3 runs: 1 to 3 s each on 4 vCPUs (AMD EPYC), summing to 6 s.", "HSE06+SOC single point with band energies, 2 runs (10 atoms, 48 k-points, light settings): 39 s (bands at 16 k-points) and 98 s (bands at 20 k-points) on 16 vCPUs (Intel Xeon).", "BoltzTraP2, band interpolation and Boltzmann transport (10 atoms, 11 bands, 248 irreducible k-points): 10 s on 4 vCPUs (AMD EPYC).", "BoltzTraP2, band interpolation and search for valleys (10 atoms, 11 bands, 248 irreducible k-points): 3 s on 4 vCPUs (AMD EPYC).", "Together these used 56 vCPU-minutes."]}}